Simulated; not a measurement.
{"formula": "MgGeN2", "space_group": "Pna2_1", "property": "surface energy and band edges", "of": {"face": "(1 1 0)", "terminations": ["Mg, with N at 0.15 Å beneath it as cut", "MgN, with MgN at 0.35 Å beneath it as cut"]}, "method": {"name": "r²SCAN on a slab", "program": "dft"}, "notes": ["The cut breaks 9.0 Mg–N (2.07 to 2.10 Å) and 4.5 Ge–N (1.87 Å) bonds per nm², for the two new faces together.", "The slab's two sides differ, so its energy and stress are their means, and any pair of numbers is in the order of the terminations.", "The slab is bare and stoichiometric. A learned potential (PET-OMat) chose its cut.", "The remaining notes are on the crystal's structure and ground state.", "The gap in r²SCAN is typically 20 to 30% too narrow, by our tests."], "caution": "Some of these results are doubtful; see the notes after them.", "values": {"mean_surface_energy_J_per_m2": null, "ionisation_energy_eV": null, "electron_affinity_eV": null}, "structure": {"cell": {"a": 5.498, "b": 6.606, "c": 5.171}, "sites": [["Mg", "4a", 0.0849, 0.1234, 0], ["Ge", "4a", 0.0736, 0.6258, 0.0078], ["N", "4a", 0.0598, 0.6066, 0.3673], ["N", "4a", 0.1006, 0.1439, 0.406]], "relaxed_in": "r²SCAN", "starting_structure": "a calculated one from the Materials Project", "slab": {"atoms": 80, "thickness_A": 21.1, "surface_cell": {"a": 5.17, "b": 8.59, "gamma": 90.0}}}, "ground_state": {"method": "r²SCAN", "program": "dft", "energy_above_hull_meV_per_atom": 0, "magnetic_order": "none"}, "notes_on_the_results": {"notes": ["As cut, the slab has an electric field inside, from a polar cut or from charge that passes between its sides, and it wasn't relaxed. Another termination of this face needn't have one. Such a field tilts a slab's levels, and makes its energy depend on its thickness. So its figures are unreliable, and none is given as a value.", "The remaining notes are on the crystal's structure and ground state.", "An estimate puts this formula's other structure higher. It rests on a stored DFT result in the DFT code's r²SCAN+rVV10, shifted by a fit to the scale of the DFT code's r²SCAN. Only the shift depends on a structure that a learned potential relaxed."], "on_the_method": {"known_error": "None applies, since it gives no value."}}, "run_times": {"this_property": ["The learned potential PET-OMat, first guess at the structure, which DFT may not use (16 atoms): 8 s on 4 vCPUs (AMD EPYC).", "The learned potential PET-OMat, screening and relaxations of candidate slabs, 3 runs (at most 128 atoms): from 95 s (1 face) to 12 min (13 faces) on 16 vCPUs (AMD EPYC), summing to 17 min.", "r²SCAN relaxation in a fixed cell, 6 runs (cell with vacuum): from 39 s (32 atoms, 12 k-points, 4 steps) to 2.7 min (48 atoms, 12 k-points, 5 steps) on 16 vCPUs (AMD EPYC), summing to 8.7 min.", "r²SCAN single point, 8 runs: from 7 s (16 atoms, 80 k-points) to 30 s (32 atoms, 16 k-points, cell with vacuum) on 4 vCPUs (AMD EPYC), summing to 2.3 min.", "r²SCAN single point, 7 runs: from 18 s (48 atoms, 16 k-points, cell with vacuum) to 11 min (80 atoms, 77 k-points, cell with vacuum) on 16 vCPUs, summing to 15 min.", "r²SCAN single point with band energies, 3 runs (cell with vacuum): from 86 s (48 atoms, 16 k-points, bands at 29 k-points) to 7.4 min (80 atoms, 12 k-points, bands at 22 k-points) on 16 vCPUs, summing to 12 min.", "r²SCAN single point with band energies, 2 runs (16 atoms, bands at 1 k-point): 5 s (36 k-points) and 5 s (32 k-points) on 4 vCPUs (AMD EPYC).", "HSE06 single point with band energies (16 atoms, 36 k-points, bands at 1 k-point): 42 s on 16 vCPUs (AMD EPYC).", "HSE06 single point, 3 runs (cell with vacuum): from 82 s (32 atoms, 6 k-points) to 6.4 min (48 atoms, 6 k-points) on 16 vCPUs (AMD EPYC), summing to 10 min.", "Together these used 17 vCPU-hours.", "These runs were for 4 cuts of its faces together."]}}